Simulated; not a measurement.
{"formula": "Zr6CuAl", "space_group": "I4/mmm", "property": "optical response and colour of a metal", "method": {"name": "r²SCAN", "program": "dft", "known_error": "In our tests on 21 metals, its reflectance near 633 nm missed the measured one by 4 percentage points in the median, but by 19 to 28 in copper, TiN and AuAl₂, and in an earlier test by 38 in VN."}, "notes": ["The spectrum is that of independent particles, without local fields or spin–orbit coupling. The free electrons' damping isn't calculated, but taken as 0.1 eV. The transitions between bands are smeared by 0.1 eV, and their lifetimes, which would smooth peaks and dips, are left out.", "A reflectance is a flat surface's at normal incidence, and the colour is that of its mirror reflection in daylight. They and ε are means over polarisations. The film is free-standing and has that mean ε, and the sunlight is AM1.5G. The sphere is far smaller than the wavelength, and a value for a range is a mean over photon energy.", "The lowest plasmon is taken as the first energy at which ε₁ rises through zero with an ε₂ under 2, or under 5 if that zero is sharp. The strongest peak of energy loss can lie far higher. Over 8 eV ε₁ often grazes zero, so the plasmon can be many eV wide, and another zero could have counted. Its energy hasn't been tested against measurement."], "structure": {"cell": {"a": 4.561, "c": 16.176}, "sites": [["Zr", "4e", 0, 0, 0.2496], ["Zr", "8g", 0, 0.5, 0.1123], ["Cu", "2a", 0, 0, 0], ["Al", "2b", 0, 0, 0.5]], "relaxed_in": "r²SCAN", "starting_structure": "a calculated one from the Alexandria database"}, "values": {"unscreened_plasma_energy_of_free_electrons_eV": 3.78, "least_unscreened_plasma_energy_over_polarisations_eV": 2.67, "polarisation_of_plasmon_and_onset": "across c", "lowest_plasmon_eV": 16.12, "interband_onset_eV": null, "reflectance_percent": {"450 nm": 51, "550 nm": 53, "633 nm": 60, "650 nm": 61}, "permittivity_at_633_nm": {"ε1": -6.3, "ε2": 20}, "interband_ε2": {"0.5 eV": 64, "0.75 eV": 44, "1 eV": 34, "1.25 eV": 35, "1.5 eV": 32, "2 eV": 19, "3 eV": 14, "5 eV": 9.1}, "plasmonic_quality_−ε1/ε2_at_633_nm": 0.31, "colour_CIELAB": {"L*": 79, "a*": 4, "b*": 3, "C*": 5}, "sunlight_absorbed_by_an_opaque_piece_percent": 40, "daylight_through_a_10_nm_film_percent": 26, "width_of_hyperbolic_range_eV": 0.0, "absorption_of_a_small_sphere_in_water_um2_per_um3": {"400 to 700 nm": 16, "700 to 1350 nm": 4.4}, "mean_interband_ε2_from_800_to_2500_nm": 40}, "ground_state": {"method": "r²SCAN", "program": "dft", "energy_above_hull_meV_per_atom": 91, "magnetic_order": "none"}, "notes_on_the_results": {"notes": ["The free electrons' plasma energy is 3.78 eV (4.2 across c and 2.7 along c). The plasmon is given for light polarised across c, where the crystal conducts best. That polarisation's ε₁ first rises through zero at 1.11 eV, but with an ε₂ of 32 that is too damped to count as a plasmon. The lowest zero that is sharp, or has little loss, is the plasmon at 16.12 eV.", "For light polarised across c, the ε₂ of the transitions between bands is already over 1 at 0.3 eV, the lowest energy that is looked at, so no onset is given. A clear window, in which it stays under 1 just above the plasmon, is looked for only where the plasmon lies under 5 eV.", "At 633 nm, depending on the polarisation, it reflects 59% across c and 62% along c, a contrast of 3 points.", "The absorption of a small sphere of it in water has no strong, clear peak between 0.5 and 5 eV, but rises to 56 μm² per μm³ by 5 eV. The sphere's plasmon needs ε₁ near −3.5 and a small ε₂.", "From 2.90 eV to 3.28 eV, ε₁ is negative for one polarisation and positive for another, and that is the widest of several such stretches. But to count as hyperbolic it has to be larger in size than ε₂ in both, and no such range is 0.05 eV wide. Within that stretch it comes nearest at 3.20 eV, where ε is 0.46 + 15i across c and −0.98 + 13i along c."]}, "run_times": {"this_property": ["r²SCAN single point with independent-particle optics (8 atoms, 400 k-points, 200-point k-mesh for the optics, 128 bands, k·p interpolation between the k-points): 65 s on 4 vCPUs (AMD EPYC)."]}}